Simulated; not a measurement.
{"material": "amorphous B₀.₉Mg₀.₁O₀.₈₈N₀.₃₈ on Ge", "family": "amorphous insulators on silicon, germanium and other cubic channels", "design": {"channel": "Ge", "host": "B", "guest": "Mg", "share": 0.1, "nitrogen": 0.3}, "what": "one periodic stack of amorphous B₀.₉Mg₀.₁O₀.₈₈N₀.₃₈ and Ge(001), with two interfaces", "formula": "Mg8B69Ge88N33O78", "method": "A stack is periodic, with two abrupt interfaces on Ge(001), and has no native oxide, interlayer, hydrogen or fixed charge. The insulator has just enough extra anions to take the electrons of the faces' cut bonds. The insulator was melted and quenched between the faces by the learned potential PET-MAD, with every mass set to 25 u, under restraints that keep the channel whole, its back bonds free of anions, the anions apart and the film unpolarised. Then r²SCAN relaxed it for up to about eight steps at one k-point, with the channel's inner planes held, and lined up the two sides by the potentials at their atoms. The insulator's edges are medians over 6 cells of the glass alone, which PET-MAD quenched and r²SCAN relaxed. They are from PBE0 with 1/ε∞ of exact exchange, in one snapshot of PET-MAD's zero-point and 300 K vibrations. The channel's edges are HSE06's at r²SCAN's lattice, with the valence edge raised as spin–orbit coupling raises r²SCAN's. The code is our DFT code, but for the channel's lattice and spin–orbit shift and the glass's ε∞, which are VASP's.", "check_against_measurements": {"summary": "This method failed its check, against internal photoemission from one group on 12 channels and photoemission from seven groups on silicon. Between channels, a change in the insulator's conduction edge over the channel's valence edge was 0.68 eV off (root mean square), where 0.5 was allowed and predicting no change gives 0.70. A change of insulator was 0.69 eV off for electrons, against 0.64, and 0.87 for holes, against 0.92. Without silica, both were about twice as far off as predicting no change. Against internal photoemission, the conduction edges of insulators other than silica lay 0.5 eV too low on silicon, on average, and 0.5 eV too high on germanium. Barriers for holes were 0.7 eV too high on average, and Al₂O₃'s and HfO₂'s on silicon 0.9 to 2.3 eV too high. Nine of the alloy channels weren't compared, SiGe among them. The channel's gap, which the barrier for electrons subtracts, is unchecked, as are the density, the permittivity and the bonds.", "properties": {}}, "caveats": ["The potential feels no long-range field, and it sets where the ions near the interface end up, and so the interface's dipole. Melting eight pairs again in r²SCAN moved their mean barriers by up to 0.7 eV, and the standard errors leave that out.", "A stack has a gap if r²SCAN gives it over 0.3 eV at its one k-point. The others are averaged in, and the mean is unsound if they are the majority.", "By our own rule, a cell is partly crystallised if its cations' strongest Bragg peak is over half a perfect crystal's. Glassy ones have 0.15 to 0.4 of it, and some lie between.", "The hybrid's gaps of these glasses can miss those of real films by about 2 eV either way. Silica's is 9.9 eV against a measured 8.9 (Afanas'ev and Stesmans, 2000)."], "this_stack": {"electron_barrier_ev": null, "hole_barrier_ev": null, "r2scan_gap_at_one_k_point_ev": 0.053}, "mean_of_all_stacks": {"electron_barrier_ev": null, "hole_barrier_ev": null, "percent_with_a_gap": 0.0}, "partly_crystallised": false, "strongest_bragg_peak_of_the_cations": 0.166, "mean_atom_of_the_channel_faces": {"bonds_to_insulator_anions": 1.812, "bonds_to_insulator_cations": 0.188, "bonds_along_the_face": 0.0, "share_with_under_four_bonds": 0.188}, "largest_force_left_ev_angstrom": 2.582, "quench_ps": 13.8, "structure_from_learned_potential": {"lattice_angstrom": [[11.361, 0.0, 0.0], [0.0, 11.361, 0.0], [0.0, 0.0, 34.55]], "sites_fractional": [["Ge", 0.0166, 0.9998, 0.413], ["Ge", 0.1978, 0.2322, 0.416], ["Ge", 0.018, 0.5562, 0.4146], ["Ge", 0.2532, 0.7394, 0.4032], ["Ge", 0.5175, 0.0264, 0.3955], ["Ge", 0.7283, 0.2333, 0.406], ["Ge", 0.4973, 0.5368, 0.4049], ["Ge", 0.7814, 0.7825, 0.4262], ["Ge", 0.1056, 0.386, 0.3756], ["Ge", 0.3594, 0.1454, 0.37], ["Ge", 0.1317, 0.8814, 0.3679], ["Ge", 0.3672, 0.6235, 0.3593], ["Ge", 0.6332, 0.3965, 0.37], ["Ge", 0.8795, 0.1191, 0.3703], ["Ge", 0.6393, 0.8657, 0.372], ["Ge", 0.873, 0.6522, 0.3717], ["Ge", 0.9982, 0.2527, 0.3307], ["Ge", 0.2539, 0.0067, 0.3282], ["Ge", 0.0051, 0.7558, 0.3283], ["Ge", 0.2388, 0.4874, 0.3282], ["Ge", 0.5045, 0.261, 0.3303], ["Ge", 0.7514, 0.0, 0.3289], ["Ge", 0.5051, 0.7545, 0.3279], ["Ge", 0.7623, 0.5121, 0.3295], ["Ge", 0.125, 0.125, 0.2877], ["Ge", 0.375, 0.375, 0.2877], ["Ge", 0.125, 0.625, 0.2877], ["Ge", 0.375, 0.875, 0.2877], ["Ge", 0.625, 0.125, 0.2877], ["Ge", 0.875, 0.375, 0.2877], ["Ge", 0.625, 0.625, 0.2877], ["Ge", 0.875, 0.875, 0.2877], ["Ge", 0.0, 0.0, 0.2466], ["Ge", 0.25, 0.25, 0.2466], ["Ge", 0.0, 0.5, 0.2466], ["Ge", 0.25, 0.75, 0.2466], ["Ge", 0.5, 0.0, 0.2466], ["Ge", 0.75, 0.25, 0.2466], ["Ge", 0.5, 0.5, 0.2466], ["Ge", 0.75, 0.75, 0.2466], ["Ge", 0.125, 0.375, 0.2055], ["Ge", 0.375, 0.125, 0.2055], ["Ge", 0.125, 0.875, 0.2055], ["Ge", 0.375, 0.625, 0.2055], ["Ge", 0.625, 0.375, 0.2055], ["Ge", 0.875, 0.125, 0.2055], ["Ge", 0.625, 0.875, 0.2055], ["Ge", 0.875, 0.625, 0.2055], ["Ge", 0.0, 0.25, 0.1644], ["Ge", 0.25, 0.0, 0.1644], ["Ge", 0.0, 0.75, 0.1644], ["Ge", 0.25, 0.5, 0.1644], ["Ge", 0.5, 0.25, 0.1644], ["Ge", 0.75, 0.0, 0.1644], ["Ge", 0.5, 0.75, 0.1644], ["Ge", 0.75, 0.5, 0.1644], ["Ge", 0.125, 0.125, 0.1233], ["Ge", 0.375, 0.375, 0.1233], ["Ge", 0.125, 0.625, 0.1233], ["Ge", 0.375, 0.875, 0.1233], ["Ge", 0.625, 0.125, 0.1233], ["Ge", 0.875, 0.375, 0.1233], ["Ge", 0.625, 0.625, 0.1233], ["Ge", 0.875, 0.875, 0.1233], ["Ge", 0.0061, 0.9929, 0.0797], ["Ge", 0.253, 0.2505, 0.0835], ["Ge", 0.9945, 0.5056, 0.0819], ["Ge", 0.256, 0.7514, 0.0776], ["Ge", 0.4955, 0.0032, 0.0804], ["Ge", 0.7554, 0.2454, 0.0821], ["Ge", 0.501, 0.499, 0.0819], ["Ge", 0.7522, 0.7479, 0.0797], ["Ge", 0.114, 0.3656, 0.0464], ["Ge", 0.3744, 0.1364, 0.0375], ["Ge", 0.1452, 0.8933, 0.0316], ["Ge", 0.3846, 0.6173, 0.037], ["Ge", 0.6265, 0.3706, 0.0435], ["Ge", 0.8814, 0.1212, 0.0404], ["Ge", 0.6182, 0.8704, 0.0409], ["Ge", 0.8851, 0.6322, 0.035], ["Ge", 0.0237, 0.2281, 0.9994], ["Ge", 0.2049, 0.0974, 0.9948], ["Ge", 0.0521, 0.7305, 0.9921], ["Ge", 0.2367, 0.484, 0.0056], ["Ge", 0.5331, 0.232, 0.9969], ["Ge", 0.7407, 0.0036, 0.0021], ["Ge", 0.4923, 0.7652, 0.9935], ["Ge", 0.7551, 0.4859, 0.0021], ["B", 0.0157, 0.1965, 0.5766], ["O", 0.4369, 0.0523, 0.7777], ["O", 0.8478, 0.3762, 0.9115], ["O", 0.765, 0.8883, 0.7471], ["B", 0.7622, 0.8856, 0.534], ["B", 0.8425, 0.987, 0.7293], ["B", 0.5466, 0.976, 0.6205], ["N", 0.3999, 0.6152, 0.6588], ["N", 0.6157, 0.6552, 0.6336], ["N", 0.2721, 0.3951, 0.9626], ["O", 0.8567, 0.8397, 0.809], ["O", 0.1796, 0.9752, 0.5675], ["B", 0.1788, 0.0048, 0.6489], ["O", 0.9722, 0.1102, 0.5538], ["O", 0.8297, 0.3663, 0.9806], ["B", 0.4272, 0.3047, 0.5545], ["N", 0.0383, 0.7335, 0.8124], ["B", 0.8258, 0.2556, 0.6039], ["B", 0.6716, 0.1596, 0.6417], ["B", 0.1449, 0.972, 0.8578], ["B", 0.7521, 0.4235, 0.8932], ["O", 0.5859, 0.7091, 0.562], ["O", 0.2204, 0.5144, 0.765], ["B", 0.2387, 0.2779, 0.5797], ["O", 0.1446, 0.6445, 0.4225], ["B", 0.5733, 0.636, 0.8579], ["B", 0.893, 0.8565, 0.7678], ["O", 0.9412, 0.9608, 0.7537], ["O", 0.7437, 0.1026, 0.496], ["N", 0.3775, 0.8386, 0.9675], ["O", 0.1349, 0.4924, 0.4899], ["B", 0.2996, 0.5304, 0.6544], ["B", 0.2318, 0.428, 0.6017], ["B", 0.5639, 0.0572, 0.7862], ["N", 0.2403, 0.1584, 0.9475], ["O", 0.4388, 0.3522, 0.8697], ["O", 0.9483, 0.2721, 0.5958], ["B", 0.3245, 0.3146, 0.8689], ["N", 0.4246, 0.4075, 0.5316], ["B", 0.1557, 0.633, 0.9426], ["N", 0.533, 0.066, 0.4864], ["N", 0.0911, 0.74, 0.9373], ["B", 0.6217, 0.339, 0.5774], ["B", 0.2458, 0.0024, 0.5306], ["O", 0.9742, 0.9741, 0.503], ["O", 0.3388, 0.0691, 0.4624], ["O", 0.3516, 0.7788, 0.4402], ["O", 0.505, 0.9051, 0.5971], ["B", 0.7114, 0.7902, 0.7297], ["O", 0.5297, 0.2676, 0.575], ["N", 0.1326, 0.0934, 0.4344], ["N", 0.508, 0.5533, 0.8738], ["B", 0.9017, 0.9064, 0.4805], ["O", 0.5003, 0.7787, 0.4883], ["O", 0.0105, 0.838, 0.578], ["O", 0.2243, 0.7558, 0.7811], ["B", 0.4088, 0.0292, 0.4924], ["N", 0.2466, 0.3376, 0.9016], ["O", 0.2623, 0.0644, 0.6274], ["B", 0.1055, 0.48, 0.7711], ["O", 0.6733, 0.1791, 0.9168], ["O", 0.1848, 0.9601, 0.6842], ["B", 0.2212, 0.1125, 0.4707], ["B", 0.5203, 0.14, 0.6707], ["O", 0.8757, 0.6799, 0.5803], ["O", 0.5266, 0.2993, 0.9496], ["O", 0.1781, 0.0746, 0.5073], ["N", 0.6346, 0.3768, 0.8941], ["O", 0.7902, 0.2658, 0.4523], ["N", 0.7347, 0.7696, 0.6883], ["O", 0.1859, 0.3918, 0.5655], ["B", 0.1603, 0.2762, 0.7668], ["B", 0.3681, 0.808, 0.9305], ["O", 0.2942, 0.9702, 0.7403], ["B", 0.2758, 0.9105, 0.7055], ["B", 0.6896, 0.1029, 0.9468], ["N", 0.6296, 0.1124, 0.9839], ["O", 0.9351, 0.1776, 0.4904], ["O", 0.1756, 0.9027, 0.8256], ["B", 0.8834, 0.9908, 0.9272], ["O", 0.4317, 0.1209, 0.6929], ["B", 0.7552, 0.4424, 0.5617], ["O", 0.9988, 0.6162, 0.5258], ["B", 0.5361, 0.454, 0.524], ["O", 0.5892, 0.6095, 0.694], ["O", 0.8362, 0.5068, 0.5461], ["N", 0.6031, 0.1377, 0.4215], ["N", 0.7718, 0.0076, 0.9487], ["O", 0.8035, 0.8756, 0.5697], ["O", 0.5384, 0.2747, 0.4722], ["O", 0.1719, 0.1764, 0.7896], ["Mg", 0.5524, 0.5883, 0.7513], ["B", 0.5676, 0.3608, 0.6744], ["O", 0.4397, 0.4253, 0.437], ["O", 0.356, 0.7753, 0.8958], ["B", 0.3432, 0.7473, 0.7775], ["B", 0.5266, 0.5691, 0.658], ["B", 0.5162, 0.3906, 0.4652], ["O", 0.9461, 0.0765, 0.9132], ["N", 0.5947, 0.2424, 0.661], ["B", 0.2434, 0.4417, 0.9256], ["B", 0.6098, 0.2805, 0.921], ["N", 0.7456, 0.3394, 0.5855], ["Mg", 0.0861, 0.1671, 0.9086], ["B", 0.6849, 0.6619, 0.9478], ["O", 0.2743, 0.3233, 0.6162], ["B", 0.0493, 0.8406, 0.9147], ["O", 0.9308, 0.7443, 0.7525], ["O", 0.2158, 0.5597, 0.9153], ["B", 0.8197, 0.1836, 0.4793], ["B", 0.0789, 0.9241, 0.5884], ["N", 0.1547, 0.0943, 0.8574], ["B", 0.8573, 0.7758, 0.906], ["O", 0.728, 0.2937, 0.7394], ["B", 0.7157, 0.1761, 0.7453], ["O", 0.626, 0.4528, 0.7721], ["B", 0.5531, 0.1634, 0.4593], ["N", 0.8826, 0.7228, 0.8675], ["B", 0.8086, 0.6288, 0.883], ["O", 0.6047, 0.7459, 0.9568], ["B", 0.9697, 0.087, 0.5147], ["B", 0.642, 0.0384, 0.5039], ["O", 0.8589, 0.9464, 0.6874], ["Mg", 0.3423, 0.1497, 0.738], ["O", 0.2893, 0.2537, 0.8374], ["B", 0.5272, 0.4298, 0.8787], ["B", 0.9281, 0.7678, 0.8316], ["O", 0.3285, 0.2329, 0.5552], ["N", 0.9095, 0.899, 0.4392], ["O", 0.6539, 0.9454, 0.5293], ["B", 0.8206, 0.8443, 0.669], ["B", 0.6378, 0.3755, 0.7443], ["O", 0.0176, 0.5608, 0.7669], ["O", 0.7766, 0.5218, 0.8699], ["B", 0.6578, 0.6842, 0.6717], ["B", 0.8942, 0.3418, 0.9468], ["B", 0.9088, 0.6079, 0.5509], ["N", 0.7748, 0.6863, 0.9194], ["B", 0.2912, 0.562, 0.7924], ["O", 0.5779, 0.4725, 0.4876], ["B", 0.2008, 0.1713, 0.8292], ["B", 0.0356, 0.5498, 0.4931], ["Mg", 0.25, 0.3889, 0.5088], ["O", 0.8136, 0.8464, 0.5], ["O", 0.0813, 0.3643, 0.7771], ["O", 0.5431, 0.4485, 0.648], ["B", 0.9995, 0.6757, 0.7756], ["N", 0.2294, 0.2825, 0.7326], ["O", 0.141, 0.1863, 0.5828], ["N", 0.9249, 0.8681, 0.9226], ["O", 0.278, 0.5569, 0.8297], ["N", 0.3376, 0.8122, 0.6934], ["O", 0.2453, 0.5343, 0.6177], ["O", 0.119, 0.9021, 0.8906], ["O", 0.645, 0.7323, 0.755], ["O", 0.2338, 0.249, 0.4667], ["O", 0.6232, 0.4513, 0.5552], ["B", 0.1446, 0.8007, 0.8085], ["N", 0.267, 0.4539, 0.6829], ["B", 0.2479, 0.3726, 0.7079], ["O", 0.5336, 0.6634, 0.4319], ["O", 0.9564, 0.5554, 0.4613], ["Mg", 0.897, 0.0233, 0.6379], ["B", 0.3829, 0.9503, 0.7672], ["Mg", 0.6744, 0.8338, 0.8038], ["O", 0.8663, 0.837, 0.632], ["B", 0.37, 0.7181, 0.6761], ["N", 0.787, 0.1609, 0.6258], ["O", 0.6224, 0.7196, 0.8411], ["O", 0.4182, 0.8412, 0.7778], ["N", 0.3616, 0.9697, 0.5251], ["B", 0.89, 0.8015, 0.5894], ["B", 0.2608, 0.2779, 0.9416], ["O", 0.6126, 0.1432, 0.7636], ["O", 0.6117, 0.9842, 0.8099], ["Mg", 0.4953, 0.8491, 0.5399], ["B", 0.4611, 0.7395, 0.4555], ["B", 0.174, 0.0712, 0.5988], ["O", 0.5553, 0.3845, 0.7129], ["N", 0.0744, 0.0043, 0.6219], ["O", 0.6756, 0.5511, 0.9636], ["N", 0.1466, 0.5976, 0.9823], ["Mg", 0.3384, 0.6185, 0.8755], ["N", 0.0027, 0.2819, 0.9505], ["O", 0.7947, 0.1003, 0.7292], ["B", 0.6049, 0.6894, 0.5968], ["O", 0.3888, 0.6344, 0.7752], ["N", 0.592, 0.0542, 0.6456]]}, "structure_after_r2scan": {"lattice_angstrom": [[11.361, 0.0, 0.0], [0.0, 11.361, 0.0], [0.0, 0.0, 34.55]], "sites_fractional": [["Ge", 0.0022, 0.9896, 0.4146], ["Ge", 0.1855, 0.2226, 0.42], ["Ge", 0.0169, 0.5499, 0.4158], ["Ge", 0.251, 0.7303, 0.4052], ["Ge", 0.5174, 0.014, 0.3949], ["Ge", 0.7207, 0.2245, 0.4095], ["Ge", 0.4899, 0.5272, 0.4057], ["Ge", 0.7759, 0.768, 0.4291], ["Ge", 0.1055, 0.3794, 0.3763], ["Ge", 0.3522, 0.1362, 0.3727], ["Ge", 0.128, 0.8746, 0.3699], ["Ge", 0.3659, 0.6192, 0.3594], ["Ge", 0.6278, 0.3883, 0.3718], ["Ge", 0.8727, 0.1146, 0.3718], ["Ge", 0.6421, 0.8531, 0.3719], ["Ge", 0.871, 0.6444, 0.3719], ["Ge", 0.9939, 0.2482, 0.3313], ["Ge", 0.249, 0.002, 0.3291], ["Ge", 0.0019, 0.7513, 0.3293], ["Ge", 0.2356, 0.4856, 0.3284], ["Ge", 0.4978, 0.2546, 0.332], ["Ge", 0.746, 0.9971, 0.3296], ["Ge", 0.5024, 0.7523, 0.3279], ["Ge", 0.7575, 0.5062, 0.3304], ["Ge", 0.125, 0.125, 0.2877], ["Ge", 0.375, 0.375, 0.2877], ["Ge", 0.125, 0.625, 0.2877], ["Ge", 0.375, 0.875, 0.2877], ["Ge", 0.625, 0.125, 0.2877], ["Ge", 0.875, 0.375, 0.2877], ["Ge", 0.625, 0.625, 0.2877], ["Ge", 0.875, 0.875, 0.2877], ["Ge", 0.0, 0.0, 0.2466], ["Ge", 0.25, 0.25, 0.2466], ["Ge", 0.0, 0.5, 0.2466], ["Ge", 0.25, 0.75, 0.2466], ["Ge", 0.5, 0.0, 0.2466], ["Ge", 0.75, 0.25, 0.2466], ["Ge", 0.5, 0.5, 0.2466], ["Ge", 0.75, 0.75, 0.2466], ["Ge", 0.125, 0.375, 0.2055], ["Ge", 0.375, 0.125, 0.2055], ["Ge", 0.125, 0.875, 0.2055], ["Ge", 0.375, 0.625, 0.2055], ["Ge", 0.625, 0.375, 0.2055], ["Ge", 0.875, 0.125, 0.2055], ["Ge", 0.625, 0.875, 0.2055], ["Ge", 0.875, 0.625, 0.2055], ["Ge", 0.0, 0.25, 0.1644], ["Ge", 0.25, 0.0, 0.1644], ["Ge", 0.0, 0.75, 0.1644], ["Ge", 0.25, 0.5, 0.1644], ["Ge", 0.5, 0.25, 0.1644], ["Ge", 0.75, 0.0, 0.1644], ["Ge", 0.5, 0.75, 0.1644], ["Ge", 0.75, 0.5, 0.1644], ["Ge", 0.125, 0.125, 0.1233], ["Ge", 0.375, 0.375, 0.1233], ["Ge", 0.125, 0.625, 0.1233], ["Ge", 0.375, 0.875, 0.1233], ["Ge", 0.625, 0.125, 0.1233], ["Ge", 0.875, 0.375, 0.1233], ["Ge", 0.625, 0.625, 0.1233], ["Ge", 0.875, 0.875, 0.1233], ["Ge", 0.0031, 0.9977, 0.081], ["Ge", 0.2545, 0.2473, 0.0844], ["Ge", 0.996, 0.5013, 0.0819], ["Ge", 0.2553, 0.7503, 0.0789], ["Ge", 0.5007, 0.0011, 0.0827], ["Ge", 0.7556, 0.247, 0.0825], ["Ge", 0.4981, 0.5028, 0.083], ["Ge", 0.7522, 0.7475, 0.0812], ["Ge", 0.1188, 0.3601, 0.0461], ["Ge", 0.3842, 0.135, 0.0416], ["Ge", 0.1311, 0.8833, 0.0358], ["Ge", 0.3845, 0.6228, 0.0373], ["Ge", 0.6244, 0.3747, 0.0456], ["Ge", 0.8843, 0.1249, 0.0396], ["Ge", 0.6207, 0.8715, 0.0428], ["Ge", 0.88, 0.6291, 0.0368], ["Ge", 0.0302, 0.23, 0.9962], ["Ge", 0.2347, 0.0551, 0.0006], ["Ge", 0.0386, 0.7266, 0.995], ["Ge", 0.2349, 0.491, 0.0094], ["Ge", 0.5305, 0.2373, 0.001], ["Ge", 0.7371, 0.0084, 0.0048], ["Ge", 0.4833, 0.7807, 0.997], ["Ge", 0.7461, 0.4915, 0.0039], ["B", 0.0033, 0.1699, 0.583], ["O", 0.423, 0.0366, 0.7751], ["O", 0.8336, 0.3764, 0.912], ["O", 0.7551, 0.8607, 0.7477], ["B", 0.7353, 0.8678, 0.534], ["B", 0.835, 0.9574, 0.7291], ["B", 0.5283, 0.9505, 0.62], ["N", 0.3773, 0.5844, 0.6633], ["N", 0.591, 0.6264, 0.6358], ["N", 0.2653, 0.3969, 0.967], ["O", 0.843, 0.8233, 0.8109], ["O", 0.1598, 0.9444, 0.5678], ["B", 0.1583, 0.96, 0.6506], ["O", 0.9575, 0.085, 0.5597], ["O", 0.8195, 0.3724, 0.9811], ["B", 0.4142, 0.2614, 0.56], ["N", 0.0284, 0.7262, 0.8188], ["B", 0.8138, 0.2296, 0.607], ["B", 0.6561, 0.1313, 0.6427], ["B", 0.1412, 0.9612, 0.8622], ["B", 0.7365, 0.4277, 0.8953], ["O", 0.5386, 0.6706, 0.5647], ["O", 0.2206, 0.4889, 0.7734], ["B", 0.2254, 0.2414, 0.5877], ["O", 0.1421, 0.6373, 0.4253], ["B", 0.5607, 0.6415, 0.8634], ["B", 0.883, 0.8304, 0.7696], ["O", 0.9331, 0.9311, 0.7538], ["O", 0.7175, 0.0873, 0.4967], ["N", 0.3677, 0.8679, 0.9751], ["O", 0.1179, 0.4721, 0.4944], ["B", 0.2746, 0.5052, 0.6578], ["B", 0.2115, 0.3948, 0.6067], ["B", 0.5516, 0.0381, 0.7819], ["N", 0.196, 0.168, 0.9603], ["O", 0.4223, 0.361, 0.877], ["O", 0.9376, 0.2481, 0.6016], ["B", 0.3127, 0.3132, 0.8751], ["N", 0.4052, 0.3619, 0.5361], ["B", 0.1435, 0.629, 0.9464], ["N", 0.5094, 0.0466, 0.4839], ["N", 0.0761, 0.735, 0.9414], ["B", 0.6123, 0.3015, 0.5776], ["B", 0.2266, 0.9794, 0.5314], ["O", 0.9508, 0.9716, 0.5037], ["O", 0.3119, 0.0483, 0.4623], ["O", 0.352, 0.768, 0.4414], ["O", 0.4851, 0.8785, 0.5972], ["B", 0.699, 0.7622, 0.7309], ["O", 0.5248, 0.2251, 0.5762], ["N", 0.1074, 0.0906, 0.4379], ["N", 0.4944, 0.5627, 0.8815], ["B", 0.8826, 0.9005, 0.4819], ["O", 0.4985, 0.7608, 0.4899], ["O", 0.9782, 0.8186, 0.5752], ["O", 0.2149, 0.7387, 0.7873], ["B", 0.3858, 0.0072, 0.4912], ["N", 0.2302, 0.3309, 0.9076], ["O", 0.2454, 0.0172, 0.6302], ["B", 0.1049, 0.4592, 0.7802], ["O", 0.6608, 0.1838, 0.92], ["O", 0.1602, 0.9167, 0.6863], ["B", 0.2008, 0.0973, 0.4738], ["B", 0.5027, 0.1135, 0.6697], ["O", 0.8511, 0.6534, 0.5815], ["O", 0.5129, 0.3, 0.9538], ["O", 0.1608, 0.0603, 0.5106], ["N", 0.6195, 0.3836, 0.8992], ["O", 0.7695, 0.258, 0.4573], ["N", 0.7178, 0.7399, 0.6893], ["O", 0.1746, 0.3534, 0.57], ["B", 0.1517, 0.2551, 0.7726], ["B", 0.3528, 0.8267, 0.939], ["O", 0.2739, 0.949, 0.7415], ["B", 0.2521, 0.8779, 0.7092], ["B", 0.6819, 0.1092, 0.95], ["N", 0.6282, 0.1195, 0.9881], ["O", 0.9028, 0.1755, 0.501], ["O", 0.1686, 0.8942, 0.8297], ["B", 0.8754, 0.9923, 0.9307], ["O", 0.4075, 0.0968, 0.6893], ["B", 0.7384, 0.4129, 0.5627], ["O", 0.9758, 0.595, 0.5273], ["B", 0.512, 0.415, 0.5264], ["O", 0.5686, 0.5835, 0.6969], ["O", 0.814, 0.4823, 0.5464], ["N", 0.5989, 0.1233, 0.4224], ["N", 0.7641, 0.0132, 0.9516], ["O", 0.7683, 0.8441, 0.5698], ["O", 0.4963, 0.2557, 0.4669], ["O", 0.1732, 0.1582, 0.7959], ["Mg", 0.5434, 0.5611, 0.7547], ["B", 0.552, 0.3304, 0.6768], ["O", 0.4142, 0.4221, 0.436], ["O", 0.3372, 0.7816, 0.9061], ["B", 0.3332, 0.7309, 0.781], ["B", 0.5051, 0.54, 0.6614], ["B", 0.4833, 0.374, 0.4643], ["O", 0.939, 0.078, 0.9167], ["N", 0.5815, 0.2141, 0.6627], ["B", 0.2327, 0.4402, 0.9298], ["B", 0.5964, 0.2848, 0.9247], ["N", 0.7344, 0.3116, 0.5873], ["Mg", 0.0728, 0.1724, 0.909], ["B", 0.6691, 0.6699, 0.9524], ["O", 0.2492, 0.2938, 0.6244], ["B", 0.0372, 0.8368, 0.9188], ["O", 0.9229, 0.7153, 0.7581], ["O", 0.2046, 0.5569, 0.9194], ["B", 0.7937, 0.1743, 0.4845], ["B", 0.0545, 0.8952, 0.5876], ["N", 0.157, 0.0847, 0.864], ["B", 0.8456, 0.7763, 0.9112], ["O", 0.7231, 0.2675, 0.7399], ["B", 0.7094, 0.1487, 0.7419], ["O", 0.6186, 0.4234, 0.7739], ["B", 0.5312, 0.1467, 0.4579], ["N", 0.8702, 0.7252, 0.8731], ["B", 0.7951, 0.6328, 0.8883], ["O", 0.5893, 0.7575, 0.9591], ["B", 0.9415, 0.0776, 0.5207], ["B", 0.6167, 0.0195, 0.5029], ["O", 0.8475, 0.9131, 0.688], ["Mg", 0.3239, 0.1254, 0.7345], ["O", 0.2851, 0.2471, 0.8439], ["B", 0.5114, 0.4387, 0.8851], ["B", 0.9156, 0.7625, 0.8359], ["O", 0.3201, 0.1899, 0.5679], ["N", 0.8972, 0.8881, 0.4407], ["O", 0.6282, 0.9284, 0.5289], ["B", 0.8021, 0.8142, 0.6691], ["B", 0.6299, 0.3465, 0.7456], ["O", 0.019, 0.5421, 0.7785], ["O", 0.7602, 0.5284, 0.8739], ["B", 0.6369, 0.656, 0.6735], ["B", 0.8798, 0.3453, 0.9469], ["B", 0.8846, 0.5834, 0.5519], ["N", 0.7643, 0.6874, 0.926], ["B", 0.2878, 0.5476, 0.7996], ["O", 0.5435, 0.4461, 0.4897], ["B", 0.203, 0.1602, 0.835], ["B", 0.0194, 0.5323, 0.4953], ["Mg", 0.2304, 0.3658, 0.5139], ["O", 0.7947, 0.8379, 0.5002], ["O", 0.0781, 0.3435, 0.7858], ["O", 0.5206, 0.4193, 0.6516], ["B", 0.9944, 0.6579, 0.7833], ["N", 0.208, 0.2584, 0.7357], ["O", 0.1263, 0.1524, 0.5898], ["N", 0.9145, 0.8696, 0.9277], ["O", 0.2713, 0.5495, 0.837], ["N", 0.316, 0.7763, 0.7016], ["O", 0.2227, 0.5042, 0.621], ["O", 0.1082, 0.8953, 0.8946], ["O", 0.6344, 0.7063, 0.7574], ["O", 0.2195, 0.2355, 0.4708], ["O", 0.6066, 0.4124, 0.5549], ["B", 0.1361, 0.7893, 0.8137], ["N", 0.2338, 0.4381, 0.6882], ["B", 0.2208, 0.3503, 0.7116], ["O", 0.5337, 0.6506, 0.4329], ["O", 0.9483, 0.5448, 0.4614], ["Mg", 0.8799, 0.9946, 0.6395], ["B", 0.3676, 0.9335, 0.7671], ["Mg", 0.6613, 0.8203, 0.8032], ["O", 0.8426, 0.8109, 0.6314], ["B", 0.3476, 0.6853, 0.6822], ["N", 0.7728, 0.1338, 0.6279], ["O", 0.6101, 0.7235, 0.8458], ["O", 0.4053, 0.8269, 0.7795], ["N", 0.3415, 0.9457, 0.5241], ["B", 0.8609, 0.7763, 0.5893], ["B", 0.2389, 0.2819, 0.9487], ["O", 0.6009, 0.1124, 0.7557], ["O", 0.5986, 0.9721, 0.8082], ["Mg", 0.4692, 0.8236, 0.5416], ["B", 0.4622, 0.726, 0.4564], ["B", 0.1573, 0.0321, 0.6018], ["O", 0.5431, 0.3531, 0.7155], ["N", 0.0556, 0.966, 0.6232], ["O", 0.6504, 0.563, 0.971], ["N", 0.1355, 0.5958, 0.9863], ["Mg", 0.3253, 0.6287, 0.8808], ["N", 0.9913, 0.2891, 0.9502], ["O", 0.793, 0.0736, 0.7283], ["B", 0.5692, 0.6563, 0.599], ["O", 0.3819, 0.6188, 0.7813], ["N", 0.5758, 0.0259, 0.6456]]}, "definitions": "The barrier for holes is the channel's valence edge less the insulator's, and that for electrons is the insulator's conduction edge less the channel's. By our own rule, the glass's valence edge passes over one filled level for every 20 anions, which in oxides usually puts it 0.2 to 0.7 eV under the highest, and with nitrogen can put it further. Its conduction edge passes over up to as many empty levels that are spread over fewer than ten atoms.", "notes_on_the_results": {"why_null": "Most of this design's stacks have no gap, so charge can cross their interfaces and pin the line-up. The mean barriers are left null, as are those of each stack with no gap."}, "run_times": ["r²SCAN and HSE06 on the channel's crystal in our DFT code (8 atoms): 44 s on 16 vCPUs (Intel Xeon).", "melt, quench and vibrations of the glass with PET-MAD, 6 runs (138 atoms): 2,849 to 3,872 s each on 4 vCPUs (AMD EPYC).", "r²SCAN relaxation of the glass in our DFT code, 6 runs (138 atoms): 164 to 1,319 s each on 16 vCPUs (AMD EPYC, Intel Xeon).", "levels of the glass in our DFT code, once with HSE06 and twice with dielectric-dependent PBE0, 6 runs (138 atoms): 234 to 450 s each on 16 vCPUs (AMD EPYC).", "melt and quench of the insulator on the channel with PET-MAD, 10 runs (276 atoms): 718 to 1,959 s each on 16 vCPUs (AMD EPYC, Intel Xeon).", "r²SCAN relaxation of the stack in our DFT code, 10 runs (276 atoms): 259 to 540 s each on 16 vCPUs (AMD EPYC, Intel Xeon)."]}